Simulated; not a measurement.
{"material": "amorphous Ge₂₉Se₇₁", "family": "infrared chalcogenide glasses", "design": {"base": "Se", "second": "Ge", "second_percent": 29, "third": null, "third_percent": 0, "fourth": null, "fourth_percent": 0}, "nominal_atomic_percent": {"Ge": 29.0, "Se": 71.0}, "method": "One cell of this glass, which learned potentials quenched from the melt and DFT then relaxed. One cell's values scatter about the glass's. The melts were cooled under a load, which was chosen to bring six trial glasses near their measured densities. So fast a quench leaves more disorder than a real glass has, and the composition may really crystallise or unmix. VASP then calculated the cells in r²SCAN+rVV10 at one k-point, without spin. A learned potential proposes how the ions follow a strain or a field, and directions in which it slides are pinned. That can leave one cell's modulus a fifth too high. The moduli are Voigt's averages, an upper bound. Neighbours are counted within 0.4 Å of the sum of their covalent radii but not across four-membered rings, and their means are over the atoms. The mean bond length averages each kind of bond's median. The formation energy is from the elements' crystals and molecules, with no correction. The electrons' responses are plain r²SCAN's. The spectrum is of independent electrons on a finer mesh, with the empty bands raised by HSE06's shift. Tauc's line is fitted where α is 100,000 to 400,000 per cm. The index is at 1550 nm, from that spectrum alone. The index leaves out the defects' absorption, below the Tauc gap or under 0.25 eV in r²SCAN. A nearly gapless cell's index can be a fifth from the others'.", "check_against_measurements": {"summary": "Against measurements on chalcogenide films and glasses, this method's mean error, and its root-mean-square error in a change, were: density 3% low and 4% (32 cases, and 1 with no value); Young's modulus 14% low and 20% (32 cases); index 7% high and 11% (18 cases); dielectric constant κ 4% high and 24% (8 cases, and 2 with no value); Tauc gap 22% low and 29% (27 cases). Over amorphous materials of all sorts, they were 1% high and 2% for 50 bond lengths, and 1% high and 13% for 53 coordination numbers. Between like materials the Tauc gap did no better than predicting no change. There were too few cases to judge dielectric constant κ. No formation energy or thermal conductivity was compared.", "properties": {"density": {"bar": "met", "least_change_taken_as_resolved": "10%"}, "Young's modulus": {"bar": "missed, with an error in a change of 20%, against a bar of 13% and 44% for predicting no change", "least_change_taken_as_resolved": "22%"}, "refractive index": {"bar": "missed, with an error in a change of 11%, against a bar of 3.5% and 22% for predicting no change", "least_change_taken_as_resolved": "13%"}, "mean bond length": {"bar": "missed, with an error in a change of 2.7% among films, against a bar of 2% and 22% for predicting no change", "least_change_taken_as_resolved": "4%"}, "mean coordination number": {"bar": "missed, with an error in a change of 13% (15% among films), against a bar of 10% and 69% for predicting no change", "least_change_taken_as_resolved": "17%"}}, "failed": {"Tauc gap, between like materials": "an error in a change of 29%, against a bar of 9% and 24% for predicting no change"}}, "atoms_in_the_cell": {"Ge": 29, "Se": 71}, "density_g_per_cm3": 4.086, "youngs_modulus_gpa": 15.33, "mean_coordination": 2.6, "mean_bond_length_angstrom": 2.378, "formation_energy_ev_per_atom": -0.171, "static_dielectric_constant": 7.586, "refractive_index": 2.411, "tauc_gap_ev": 1.522, "bulk_modulus_gpa": 10.451, "shear_modulus_gpa": 6.105, "electronic_dielectric_constant": 5.741, "hse06_gap_between_levels_at_gamma_ev": 1.536, "failures": [], "structure_from_the_learned_potential": {"cubic_cell_side_angstrom": 14.52, "positions_angstrom": {"Ge": [[6.125, 9.547, 2.451], [12.902, 11.679, 6.32], [2.423, 12.544, 0.986], [13.754, 13.812, 1.407], [10.47, 8.353, 1.036], [7.268, 7.246, 10.313], [7.742, 0.878, 4.012], [3.256, 2.004, 10.756], [11.959, 13.951, 12.803], [3.406, 4.399, 13.196], [13.729, 4.277, 3.501], [5.172, 4.301, 5.393], [6.51, 10.489, 10.952], [8.032, 13.844, 10.583], [1.958, 11.192, 6.593], [12.056, 8.726, 7.578], [4.197, 9.096, 8.751], [10.24, 5.702, 8.646], [5.611, 6.972, 3.906], [13.45, 5.433, 6.952], [0.949, 13.841, 7.326], [12.775, 7.94, 13.285], [7.271, 2.216, 0.766], [10.224, 14.508, 1.515], [11.458, 5.435, 0.857], [7.997, 0.286, 7.769], [8.534, 3.518, 6.493], [14.223, 11.304, 13.468], [1.638, 3.801, 5.02]], "Se": [[4.462, 0.514, 13.845], [7.752, 10.263, 0.834], [2.203, 8.883, 10.094], [11.339, 0.899, 11.044], [6.666, 14.381, 5.843], [12.157, 4.255, 8.616], [8.533, 5.184, 10.241], [8.64, 13.495, 2.924], [3.901, 14.383, 11.639], [14.473, 2.245, 4.448], [10.88, 11.257, 5.147], [3.622, 2.573, 4.873], [9.217, 5.815, 6.513], [4.792, 3.665, 11.427], [6.649, 7.232, 12.615], [4.502, 4.359, 0.803], [12.407, 10.841, 8.474], [2.509, 10.564, 2.329], [6.748, 4.445, 0.121], [9.644, 1.994, 7.912], [4.731, 13.068, 0.934], [10.979, 5.067, 13.087], [4.83, 7.704, 1.783], [9.68, 10.256, 2.211], [1.258, 5.458, 3.351], [9.114, 1.206, 11.645], [0.106, 10.49, 5.241], [12.834, 12.045, 11.72], [2.634, 13.318, 5.74], [6.85, 0.631, 13.577], [5.5, 7.084, 8.703], [12.817, 7.479, 1.215], [9.205, 12.978, 8.723], [6.276, 0.395, 9.401], [10.249, 13.067, 14.178], [13.043, 5.833, 12.265], [1.912, 6.647, 10.632], [9.633, 2.251, 0.937], [4.587, 11.317, 3.143], [4.005, 6.372, 5.562], [1.034, 2.644, 11.32], [6.734, 4.922, 3.724], [1.291, 11.97, 8.748], [14.13, 7.619, 7.419], [5.948, 1.635, 2.648], [10.607, 8.903, 13.233], [1.664, 2.823, 13.578], [12.7, 3.576, 1.509], [3.375, 1.664, 8.418], [1.201, 4.697, 7.18], [3.542, 9.451, 6.448], [6.297, 3.512, 7.309], [13.237, 13.993, 6.488], [13.487, 11.43, 1.18], [13.601, 0.605, 13.974], [10.953, 8.896, 5.436], [10.942, 7.789, 9.423], [5.051, 11.248, 9.27], [5.286, 9.143, 12.522], [12.132, 14.512, 2.959], [1.398, 14.325, 2.178], [8.358, 9.337, 10.04], [0.219, 9.092, 12.84], [1.054, 1.538, 8.089], [7.318, 12.292, 12.23], [12.164, 5.305, 4.92], [9.495, 6.332, 1.86], [9.215, 2.709, 4.337], [7.086, 8.748, 4.453], [1.836, 12.265, 13.241], [2.607, 6.604, 12.938]]}}, "structure_relaxed_by_dft": {"cubic_cell_side_angstrom": 14.635, "positions_angstrom": {"Ge": [[5.822, 9.536, 2.354], [13.082, 11.662, 6.271], [2.374, 12.884, 0.898], [13.863, 14.039, 1.368], [11.157, 8.838, 1.774], [7.316, 7.31, 10.392], [7.818, 0.964, 4.007], [3.302, 2.051, 10.817], [11.996, 13.965, 12.92], [3.578, 4.473, 13.228], [13.787, 4.146, 3.584], [5.116, 4.326, 5.481], [6.522, 10.537, 11.072], [7.969, 13.947, 10.639], [2.034, 11.205, 6.62], [12.119, 8.725, 7.513], [4.29, 9.137, 8.758], [10.271, 5.771, 8.723], [5.354, 7.07, 4.051], [13.462, 5.363, 7.033], [0.981, 13.84, 7.41], [13.174, 8.03, 13.608], [7.41, 2.252, 0.779], [10.3, 14.587, 1.552], [11.933, 5.636, 0.94], [7.978, 0.32, 7.786], [8.568, 3.573, 6.522], [14.412, 11.431, 13.554], [1.576, 3.725, 5.202]], "Se": [[4.562, 0.618, 13.973], [7.356, 10.047, 0.64], [2.215, 8.782, 9.942], [11.337, 0.672, 11.067], [6.678, 14.587, 5.824], [12.138, 4.27, 8.754], [8.604, 5.279, 10.369], [8.733, 13.635, 3.041], [4.025, 14.589, 11.77], [14.53, 2.151, 4.65], [11.1, 11.241, 5.02], [3.6, 2.541, 5.015], [9.256, 5.865, 6.582], [4.889, 3.711, 11.414], [6.569, 7.268, 12.659], [4.722, 4.506, 0.703], [12.531, 10.839, 8.421], [2.286, 10.9, 2.212], [6.979, 4.493, 0.079], [9.663, 1.997, 7.923], [4.724, 13.208, 0.966], [11.245, 5.3, 13.294], [4.159, 7.845, 2.146], [9.191, 10.382, 2.09], [1.213, 5.36, 3.523], [9.158, 1.123, 11.75], [0.213, 10.409, 5.3], [12.932, 12.089, 11.832], [2.652, 13.37, 5.799], [6.96, 0.614, 13.742], [5.655, 7.17, 8.665], [13.811, 7.085, 1.073], [9.146, 13.095, 8.76], [6.252, 0.439, 9.421], [10.34, 13.083, 14.363], [13.131, 6.118, 12.173], [2.003, 6.562, 10.565], [9.766, 2.241, 1.043], [4.447, 11.497, 3.016], [3.901, 6.348, 5.812], [1.122, 2.73, 11.475], [6.537, 5.046, 3.732], [1.35, 11.928, 8.79], [14.174, 7.555, 7.439], [6.016, 1.732, 2.636], [11.165, 9.16, 13.902], [1.845, 2.879, 13.702], [12.802, 3.511, 1.581], [3.319, 1.739, 8.457], [1.08, 4.591, 7.383], [3.76, 9.615, 6.429], [6.335, 3.542, 7.354], [13.404, 13.983, 6.491], [13.699, 11.645, 1.178], [13.557, 0.677, 14.034], [11.262, 8.894, 5.255], [10.969, 7.891, 9.399], [5.093, 11.294, 9.358], [5.136, 9.104, 12.42], [12.227, 14.61, 2.971], [1.377, 0.046, 2.11], [8.419, 9.408, 10.241], [0.484, 9.271, 13.019], [1.01, 1.42, 8.211], [7.296, 12.401, 12.319], [12.211, 5.214, 4.995], [10.102, 6.518, 2.072], [9.213, 2.863, 4.34], [6.959, 8.805, 4.304], [1.754, 12.698, 13.258], [2.547, 6.585, 12.894]]}}, "run_times": ["melt and quench on a learned NEP in LAMMPS, and an anneal on PET-MAD-S 1.6, 6 runs (100 atoms): 1,033 to 1,195 s each on 4 vCPUs (AMD EPYC).", "r²SCAN+rVV10 relaxation in VASP, 6 runs (100 atoms): 370 to 1,486 s each on 16 vCPUs (AMD EPYC, Intel Xeon).", "r²SCAN response to a field in VASP, 4 runs (100 atoms): 935 to 3,420 s each on 16 vCPUs (AMD EPYC, Intel Xeon).", "r²SCAN+rVV10 force constants in VASP, 4 runs (100 atoms): 425 to 513 s each on 16 vCPUs (AMD EPYC, Intel Xeon).", "r²SCAN+rVV10 elastic constants in VASP, 6 runs (100 atoms): 825 to 1,074 s each on 16 vCPUs (AMD EPYC, Intel Xeon).", "HSE06 levels in VASP, 4 runs (100 atoms): 151 to 190 s each on 16 vCPUs (Intel Xeon).", "r²SCAN optical spectrum in VASP, 4 runs (100 atoms): 423 to 475 s each on 16 vCPUs (Intel Xeon)."]}